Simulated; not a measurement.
{"formula": "Ba2YFeO5", "space_group": "P2_1/c", "property": "lattice thermal conductivity", "of": {"temperature_K": 300}, "method": {"name": "the phonons' Boltzmann equation with three-phonon, four-phonon and isotope scattering but none by spins, and wave-like tunnelling between branches, on forces from r²SCAN+U", "program": "The DFT code, phono3py 4.13 and FourPhonon 1.3, with our own scripts for the force constants", "known_error": "In our test of r²SCAN near 300 K on 44 crystals that are bonded in three dimensions, it lay typically 13% above single crystals' measured values and 50% above polycrystals', and one in ten was off by a factor of 2. None of those was a metal or a magnet, or held hydrogen."}, "notes": ["The crystal is taken as perfectly ordered, and any mixing of its elements on one kind of site, as in a solid solution, would usually lower the conductivity, and greatly if their masses differ widely.", "The conductivity is a mean over directions, for the perfect lattice as it is at 0 K, whether or not that survives to this temperature.", "The force constants were fitted to the forces in 36 randomly displaced supercells, with Born charges found by perturbation theory with PBEsol+U, on the crystal as relaxed in that, with a U of 3.5 eV on Fe.", "The strongest bonds set the cubic forces' share, which says little of a loosely held atom.", "The carriers' medians are weighted by the heat that each mode carries, and that of the free path needn't be the product of the other two. These medians follow whichever modes still carry the heat, so more scattering can raise them.", "Branches are counted from the lowest at each wavevector.", "The phonons' mesh has 147 wavevectors, and a listed mode's share of the heat is that of all its equivalent wavevectors together. The modes nearest Γ also stand for the longer waves that the mesh misses, so their shares, and those of the lowest frequencies, depend on the mesh.", "Tunnelling between branches is in the conductivity, and is left out of the shares of the heat and of the medians.", "An element's sites are numbered in the order in which the structure lists them.", "The heat capacity and the diffusivity too are the vibrations' alone.", "Wavevectors q are in the reciprocal axes of the conventional cell.", "The remaining notes are on the crystal's structure and ground state.", "In our tests on oxides, the gap in r²SCAN with a U missed measured ones by 0.5 eV on average, and was about as often too wide as too narrow.", "r²SCAN+U can choose the wrong magnetic order, or give one to a crystal that really has none."], "structure": {"cell": {"a": 7.837, "b": 6.085, "c": 14.631, "beta": 120.41}, "sites": [["Ba", "4e", 0.1127, 0.241, 0.1184], ["Ba", "4e", 0.366, 0.738, 0.3479], ["Y", "4e", 0.138, 0.2516, 0.87], ["Fe", "4e", 0.3411, 0.7353, 0.0837], ["O", "4e", 0.0289, 0.5507, 0.7751], ["O", "4e", 0.1588, 0.735, 0.6314], ["O", "4e", 0.2555, 0.5492, 0.4761], ["O", "4e", 0.2899, 0.046, 0.5212], ["O", "4e", 0.3858, 0.2343, 0.8226]], "relaxed_in": "r²SCAN+U (U = 2.5 eV on Fe)", "starting_structure": "a calculated one from the Materials Project"}, "values": {"conductivity_W_per_m_K": 2.0, "conductivity_by_axis_W_per_m_K": {"a": 1.9, "b": 2.1, "c": 1.8}, "principal_conductivities_W_per_m_K": [1.8, 2.0, 2.1], "isotopically_pure_conductivity_W_per_m_K": 2.0, "conductivity_in_100_nm_grains_W_per_m_K": 1.5, "conductivity_by_axis_within_one_100_nm_grain_W_per_m_K": {"a": 1.5, "b": 1.6, "c": 1.3}, "frequency_below_which_heat_is_carried_in_100_nm_grains_cm-1": {"50%": 44, "90%": 234}, "percent_of_heat_by_the_lowest_three_branches_in_100_nm_grains": 60, "lattice_thermal_diffusivity_mm2_per_s": 0.94, "isochoric_heat_capacity_MJ_per_m3_K": 2.09, "heat_carriers": {"median_free_path_nm": 45, "median_speed_km_per_s": 2.5, "median_lifetime_ps": 14, "percent_of_heat_capacity_that_carries_half_the_heat": 0.34}, "frequency_below_which_heat_is_carried_cm-1": {"50%": 38, "90%": 171}, "percent_of_heat_by_frequency_cm-1": {"0 to 50": 72, "50 to 100": 13, "100 to 150": 4, "150 to 200": 3, "200 to 250": 2, "250 to 300": 2, "over 300": 5}, "percent_of_heat_by_branch": {"1": 27, "2": 29, "3": 16, "4": 4, "5": 2, "6": 1, "7 to 108": 21}, "modes_that_carry_the_most_heat": [{"branch": 3, "at": "q = (1/7, 0, 0)", "equivalent_wavevectors": 2, "frequency_cm-1": 38, "speed_km_per_s": 5.1, "lifetime_ps": 20, "percent_of_heat": 5.0}, {"branch": 1, "at": "q = (0, 1/7, 0)", "equivalent_wavevectors": 2, "frequency_cm-1": 21, "speed_km_per_s": 2.6, "lifetime_ps": 51, "percent_of_heat": 4.1}, {"branch": 1, "at": "q = (1/7, 0, −1/3)", "equivalent_wavevectors": 2, "frequency_cm-1": 21, "speed_km_per_s": 2.9, "lifetime_ps": 40, "percent_of_heat": 4.0}, {"branch": 2, "at": "q = (0, 1/7, 0)", "equivalent_wavevectors": 2, "frequency_cm-1": 24, "speed_km_per_s": 2.9, "lifetime_ps": 35, "percent_of_heat": 3.5}, {"branch": 2, "at": "q = (1/7, 0, −1/3)", "equivalent_wavevectors": 2, "frequency_cm-1": 22, "speed_km_per_s": 2.5, "lifetime_ps": 45, "percent_of_heat": 3.5}, {"branch": 3, "at": "q = (0, 1/7, 0)", "equivalent_wavevectors": 2, "frequency_cm-1": 42, "speed_km_per_s": 4.5, "lifetime_ps": 13, "percent_of_heat": 3.4}, {"branch": 1, "at": "q = (0, 0, 1/3)", "equivalent_wavevectors": 2, "frequency_cm-1": 22, "speed_km_per_s": 2.8, "lifetime_ps": 34, "percent_of_heat": 3.2}, {"branch": 2, "at": "q = (1/7, 0, 0)", "equivalent_wavevectors": 2, "frequency_cm-1": 19, "speed_km_per_s": 2.5, "lifetime_ps": 45, "percent_of_heat": 2.9}], "heat_capacity_weighted_anharmonic_linewidth_percent_of_frequency": 3.7, "cubic_forces_at_classical_thermal_displacements_percent_of_harmonic": 18, "four_phonon_percent_of_heat_carrying_phonons_scattering": 12, "tunnelling_percent_of_conductivity": 23}, "ground_state": {"method": "r²SCAN+U", "program": "dft", "energy_above_hull_meV_per_atom": 0, "magnetic_order": "antiferromagnetic"}, "notes_on_the_results": {"notes": ["The direction of the lowest principal value lies 2° from c.", "The forces are those of the antiferromagnetic state that was calculated, at 0 K. Its spins then have less symmetry than the crystal, so the fit averages the force constants over their domains, and misses the harmonic forces by 0.2%. Heat that the spins carry is left out, and so is their scattering of phonons. That scattering would lower the lattice's part, above all where the spins are disordered. In our test at 300 K, MnF₂, MnO and MnTe, and NiO and Fe₂O₃ with a U, came out at 0.7 to 1.4 times their measured conductivities, but Cr₂O₃ at 3.4 times.", "The conductivity would be 12% higher without four-phonon scattering, and 1% lower in the relaxation-time approximation.", "Our own correction for the longest sound waves, which phono3py's mesh samples poorly, gives 17% of the conductivity.", "The grains' walls are taken to scatter every phonon. The conductivity in grains includes 0.46 W/(m K) of tunnelling, which was calculated again with the walls' scattering added to the modes' widths. The values by axis within one grain include tunnelling.", "Tunnelling isn't calculated again for the mean values without four-phonon scattering and with one isotope of each element, but is held at 0.45 W/(m K).", "By the fitted force constants, the lowest optical mode at Γ is 44 cm⁻¹, with 76% of its kinetic energy on Ba (57% on Ba2 and 19% on Ba1) and 14% on O; and the lowest mode of the waves that double the cell, at q = (0, 0, 1/2), is 33 cm⁻¹, moving the atoms mostly along a, with 61% of its kinetic energy on Ba (34% on Ba2 and 28% on Ba1), 15% on O, 14% on Y and 10% on Fe. Under 40 cm⁻¹ the fit can be off by tens of cm⁻¹, and can hide a weak instability. A mode can be low because its atoms are heavy, so these shares needn't show which atom is held most loosely.", "A separate calculation of its harmonic spectrum, by frozen waves, found no imaginary mode at its own wavevectors."]}, "run_times": {"this_property": ["Drawing of randomly displaced supercells: 7 s on 4 vCPUs (AMD EPYC).", "r²SCAN+U single point, 40 runs (spin-polarised): from 44 s (216 atoms, 1 k-point) to 5.6 min (360 atoms, 2 k-points) on 16 vCPUs (AMD EPYC), summing to 98 min.", "PBEsol+U single point, 2 runs (72 atoms, spin-polarised): 32 s (8 k-points) and 64 s (36 k-points) on 16 vCPUs (AMD EPYC).", "PBEsol+U relaxation (72 atoms, 8 k-points, spin-polarised, 6 steps): 74 s on 16 vCPUs (AMD EPYC).", "PBEsol+U single point with band energies, 2 runs (72 atoms, 36 k-points, spin-polarised): 1.8 min (bands at 25 k-points) and 4.7 min (bands at 80 k-points) on 16 vCPUs (AMD EPYC).", "PBEsol+U DFPT permittivity and Born charges with their ground state (72 atoms, 18 k-points, further k-points of its own for the field's response, spin-polarised): 4.4 min on 16 vCPUs (AMD EPYC).", "phono3py and FourPhonon, phonon Boltzmann transport with three-phonon scattering and randomly sampled four-phonon processes, after a fit of force constants to given forces (36 atoms, 147 three-phonon q-points): 15 min on 16 vCPUs (AMD EPYC).", "Together these used 34 vCPU-hours."]}}